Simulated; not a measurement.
{"formula": "La2Hf2O7", "space_group": "Cmc2_1", "property": "spontaneous polarisation and its reversal", "method": {"name": "r²SCAN, by the Berry phase along a path from a relaxed non-polar structure, at 0 K", "program": "The DFT code, with our own scripts for that structure, the path, the branch and the barrier", "known_error": "In our tests on 22 ferroelectric phases, the polarisation at 0 K was typically 28% from the one measured at finite temperature and usually too high, by half or more in all five with barriers under 5 meV per atom. At worst it was 6.6 times the measured one in SrBi₂Ta₂O₉ and 3.5 times in Sn₂P₂S₆, or 1.9 and 2.3 times other published values, which we took up only after seeing those misses. No measurement tests the barrier or the field."}, "notes": ["The polarisation is the change from the reference, a non-polar structure halfway to the reversed crystal, on the one branch that the Berry phase follows over 7 points of a path from there to the crystal, which are interpolated and not relaxed. It is the charge that this route carries, and one that moves other atoms, or turns whole molecules, can give another size or the opposite sign.", "The reference was relaxed with its symmetry held, and is given with its own axes, origin and order of sites.", "The reference is the top of the path. Another route could be easier.", "The ideal field comes from the path's steepest slope of the energy against the polarisation, with the whole crystal turning over at once. Real crystals switch at far lower fields, by moving the walls between domains, if they don't break down first.", "Of three far references that were found, DFT was given only the two that a learned potential, PET-OMat, chose after relaxing each itself. No value here is the potential's.", "The values leave out spin–orbit coupling.", "The remaining notes are on the crystal's structure and ground state.", "The gap in r²SCAN is typically 20 to 30% too narrow, by our tests."], "caution": "Some of these results are doubtful; see the notes after them.", "values": {"spontaneous_polarisation_μC_per_cm2": 10.7, "switching_barrier_upper_bound_meV_per_atom": 27.2, "polar_well_depth_upper_bound_meV_per_atom": 27.2, "ideal_switching_field_upper_bound_MV_per_cm": 43.4, "its_components_along_the_axes_μC_per_cm2": {"c": 10.7}, "quanta_between_branches_μC_per_cm2": {"c": 28.8}, "shifts_along_the_polarisation_Å": {"La1": 0.27, "La2": -0.12, "Hf1": -0.01, "Hf2": 0.08, "O1": -0.04, "O2": -0.01, "O3": -0.12, "O4": -0.1, "O5": 0.36, "O6": 0.26, "O7": -0.34}, "reference_band_gap_eV": 4.22, "reference_energy_above_the_crystal_meV_per_atom": 27.2, "reference_structure": {"space_group": "Cmcm", "cell": {"a": 4.051, "b": 27.66, "c": 5.792}, "sites": [["La", "4c", 0, 0.2829, 0.25], ["La", "4c", 0, 0.5551, 0.25], ["Hf", "4c", 0, 0.1577, 0.25], ["Hf", "4c", 0, 0.9457, 0.25], ["O", "4a", 0, 0, 0], ["O", "4c", 0, 0.4567, 0.25], ["O", "4c", 0, 0.6491, 0.25], ["O", "8f", 0, 0.0985, 0.025], ["O", "8f", 0, 0.212, 0.0036]]}}, "structure": {"cell": {"a": 4.076, "b": 27.328, "c": 5.754}, "sites": [["La", "4a", 0, 0.0572, 0], ["La", "4a", 0, 0.215, 0.4316], ["Hf", "4a", 0, 0.3418, 0.4513], ["Hf", "4a", 0, 0.446, 0.9676], ["O", "4a", 0, 0.0426, 0.4453], ["O", "4a", 0, 0.1495, 0.9508], ["O", "4a", 0, 0.2842, 0.6791], ["O", "4a", 0, 0.2911, 0.1886], ["O", "4a", 0, 0.39, 0.7403], ["O", "4a", 0, 0.4104, 0.2729], ["O", "4a", 0, 0.4866, 0.6432]], "relaxed_in": "r²SCAN", "starting_structure": "a guess, made by putting other elements into another crystal's structure, and relaxing or resizing it with learned potentials"}, "ground_state": {"method": "r²SCAN", "program": "dft", "energy_above_hull_meV_per_atom": 64, "magnetic_order": "none"}, "notes_on_the_results": {"notes": ["The shifts of the crystal's sites run from the reference to the crystal, and are measured from the mean of the O atoms. The largest shift in any direction is 0.50 Å, of O.", "The path has a gap at every point that was calculated.", "The search went on to far references, which take a large shear, or a shift of over 1.2 Å for some atom or 0.56 Å as a root mean square. Their paths' values are printed only for comparison, since a real crystal may well not switch by so long a route.", "A far one, in space group P2/m, lies 144 meV per atom above the crystal. Its unrelaxed path's barrier is 605 meV per atom, and it carries 10.7 μC/cm².", "A far one, in space group P2_1/c, lies 65.4 meV per atom above the crystal. Its unrelaxed path's barrier is 1022 meV per atom, and it carries 104 μC/cm².", "The remaining notes are on the crystal's structure and ground state.", "The crystal lies 64 meV per atom above another structure of this formula, one from the Materials Project in space group Fd-3m."]}, "run_times": {"this_property": ["r²SCAN relaxation, 5 runs (22 atoms): from 9 s (30 k-points, 2 steps) to 25 s (30 k-points, 12 steps) on 16 vCPUs (AMD EPYC), summing to 87 s.", "r²SCAN single point, 3 runs (22 atoms): from 10 s (189 k-points) to 14 s (120 k-points) on 16 vCPUs (AMD EPYC), summing to 34 s.", "r²SCAN single point with band energies, 4 runs (22 atoms): from 8 s (30 k-points, bands at 20 k-points) to 28 s (30 k-points, bands at 70 k-points) on 16 vCPUs (AMD EPYC), summing to 63 s.", "r²SCAN single point with band energies, 2 runs (22 atoms): 19 s (30 k-points, bands at 15 k-points) and 21 s (40 k-points, bands at 22 k-points) on 4 vCPUs (AMD EPYC).", "r²SCAN single point with Berry-phase polarisation, 28 runs (22 atoms): from 75 s (180 k-points) to 4.3 min (245 k-points) on 16 vCPUs (AMD EPYC), summing to 70 min.", "The learned potential PET-OMat, screening of polarisation-switching paths (22 atoms, 3 paths): 20 s on 4 vCPUs (Intel Xeon).", "Together these used 20 vCPU-hours."]}}